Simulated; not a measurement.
{"material": "amorphous HfO₂ on 4H-SiC", "family": "amorphous insulators on GaN and silicon carbide", "design": {"channel": "4H-SiC", "host": "Hf", "guest": null, "share": 0.3, "nitrogen": 0}, "what": "one periodic stack of amorphous HfO₂ and 4H-SiC(0001), with two interfaces", "formula": "Hf31C120H24O74Si120", "method": "Quenched from the melt with the learned potential PET-MAD, and partly relaxed in r²SCAN with the channel's inner planes held. The barriers use this stack's line-up, HSE06 edges for the channel, and dielectric-dependent PBE0 edges for the vibrating glass. The channel is two mirrored halves, whose backs are capped with hydrogen and face each other across a gap.", "check_against_measurements": {"summary": "Barriers for holes were compared with 18 photoemission values from three groups, mostly of simple oxides on GaN. A change of insulator within one group's values was 0.63 eV off, against 1.03 eV for predicting no change, but among the metal oxides alone it was hardly better than predicting no change. Barriers for electrons failed the same check (1.6 eV off, no better than no change), and oxynitrides, the interface's own dipole and the other properties are unchecked.", "properties": {"barrier for holes": {"bar": "missed, with an error in a change of 0.63 eV, where 0.5 was allowed and predicting no change gives 1.03", "least_change_taken_as_resolved": "0.65 eV"}}, "failed": {"barrier for electrons": "an error in a change of 1.63 eV, against a bar of 0.50 and 1.60 for predicting no change"}}, "caveats": ["The hybrid's gaps of these glasses can miss those of real films by about 2 eV either way. Silica's is 9.9 eV against a measured 8.9 (Afanas'ev and Stesmans, 2000), and MgO's barriers on GaN are 2.3 eV for holes and 0.1 for electrons, against a measured 1.2 and 2.8 (Supardan and colleagues, 2019)."], "caution": "Some of these results are doubtful; see the notes after them.", "against_photoemission": "In this design's mean, the insulator's conduction edge over the channel's valence edge is 0.43 eV above one group's measured value, and the barrier for holes is 0.51 eV above one group's measured value.", "quench_ps": 13.8, "barriers_ev": {"electrons": 0.97, "holes": 2.128}, "r2scan_gap_at_one_k_point_ev": 3.077, "largest_force_left_ev_angstrom": 0.098, "structure_from_learned_potential": {"lattice_angstrom": [[9.228, 5.328, 0.0], [-9.228, 5.328, 0.0], [0.0, 0.0, 43.409]], "sites_fractional": [["Si", 0.0056, 0.5036, 0.6303], ["Si", 0.1681, 0.8372, 0.6328], ["Si", 0.9979, 0.9977, 0.6312], ["Si", 0.1707, 0.3351, 0.6322], ["Si", 0.3358, 0.6723, 0.631], ["Si", 0.3411, 0.1718, 0.633], ["Si", 0.503, 0.5064, 0.6318], ["Si", 0.6677, 0.8351, 0.6321], ["Si", 0.5041, 0.0044, 0.6325], ["Si", 0.6736, 0.3391, 0.6305], ["Si", 0.8354, 0.6657, 0.63], ["Si", 0.8366, 0.1685, 0.6316], ["C", 0.1698, 0.6723, 0.6171], ["C", 0.336, 0.0028, 0.6183], ["C", 0.1692, 0.1658, 0.6185], ["C", 0.3351, 0.5036, 0.617], ["C", 0.5038, 0.8379, 0.6172], ["C", 0.5046, 0.3385, 0.6173], ["C", 0.67, 0.6703, 0.6173], ["C", 0.8339, 0.0007, 0.6169], ["C", 0.6701, 0.1699, 0.6172], ["C", 0.8377, 0.5022, 0.6158], ["C", 0.0016, 0.8341, 0.6168], ["C", 0.0036, 0.3347, 0.6174], ["Si", 0.1673, 0.668, 0.5734], ["Si", 0.3336, 0.0004, 0.574], ["Si", 0.1672, 0.1663, 0.574], ["Si", 0.3334, 0.5005, 0.5735], ["Si", 0.5009, 0.8344, 0.5736], ["Si", 0.5005, 0.3341, 0.5736], ["Si", 0.667, 0.6674, 0.5734], ["Si", 0.8331, 0.9998, 0.5734], ["Si", 0.667, 0.167, 0.5735], ["Si", 0.8338, 0.5002, 0.5727], ["Si", 0.0005, 0.8336, 0.5733], ["Si", 0.0007, 0.3334, 0.5735], ["C", 0.1667, 0.5, 0.5589], ["C", 0.3333, 0.8333, 0.5589], ["C", 0.1667, 1.0, 0.5589], ["C", 0.3333, 0.3333, 0.5589], ["C", 0.5, 0.6667, 0.5589], ["C", 0.5, 0.1667, 0.5589], ["C", 0.6667, 0.5, 0.5589], ["C", 0.8333, 0.8333, 0.5589], ["C", 0.6667, 1.0, 0.5589], ["C", 0.8333, 0.3333, 0.5589], ["C", 0.0, 0.6667, 0.5589], ["C", 0.0, 0.1667, 0.5589], ["Si", 0.1667, 0.5, 0.5153], ["Si", 0.3333, 0.8333, 0.5153], ["Si", 0.1667, 1.0, 0.5153], ["Si", 0.3333, 0.3333, 0.5153], ["Si", 0.5, 0.6667, 0.5153], ["Si", 0.5, 0.1667, 0.5153], ["Si", 0.6667, 0.5, 0.5153], ["Si", 0.8333, 0.8333, 0.5153], ["Si", 0.6667, 1.0, 0.5153], ["Si", 0.8333, 0.3333, 0.5153], ["Si", 0.0, 0.6667, 0.5153], ["Si", 0.0, 0.1667, 0.5153], ["C", 0.1667, 0.6667, 0.5008], ["C", 0.3333, 0.0, 0.5008], ["C", 0.1667, 0.1667, 0.5008], ["C", 0.3333, 0.5, 0.5008], ["C", 0.5, 0.8333, 0.5008], ["C", 0.5, 0.3333, 0.5008], ["C", 0.6667, 0.6667, 0.5008], ["C", 0.8333, 0.0, 0.5008], ["C", 0.6667, 0.1667, 0.5008], ["C", 0.8333, 0.5, 0.5008], ["C", 0.0, 0.8333, 0.5008], ["C", 0.0, 0.3333, 0.5008], ["Si", 0.1667, 0.6667, 0.4573], ["Si", 0.3333, 0.0, 0.4573], ["Si", 0.1667, 0.1667, 0.4573], ["Si", 0.3333, 0.5, 0.4573], ["Si", 0.5, 0.8333, 0.4573], ["Si", 0.5, 0.3333, 0.4573], ["Si", 0.6667, 0.6667, 0.4573], ["Si", 0.8333, 0.0, 0.4573], ["Si", 0.6667, 0.1667, 0.4573], ["Si", 0.8333, 0.5, 0.4573], ["Si", 0.0, 0.8333, 0.4573], ["Si", 0.0, 0.3333, 0.4573], ["C", 1.0, 0.5, 0.4429], ["C", 0.1667, 0.8333, 0.4429], ["C", 0.0, 0.0, 0.4429], ["C", 0.1667, 0.3333, 0.4429], ["C", 0.3333, 0.6667, 0.4429], ["C", 0.3333, 0.1667, 0.4429], ["C", 0.5, 0.5, 0.4429], ["C", 0.6667, 0.8333, 0.4429], ["C", 0.5, 1.0, 0.4429], ["C", 0.6667, 0.3333, 0.4429], ["C", 0.8333, 0.6667, 0.4429], ["C", 0.8333, 0.1667, 0.4429], ["Si", 1.0, 0.5, 0.3993], ["Si", 0.1667, 0.8333, 0.3993], ["Si", 0.0, 0.0, 0.3993], ["Si", 0.1667, 0.3333, 0.3993], ["Si", 0.3333, 0.6667, 0.3993], ["Si", 0.3333, 0.1667, 0.3993], ["Si", 0.5, 0.5, 0.3993], ["Si", 0.6667, 0.8333, 0.3993], ["Si", 0.5, 1.0, 0.3993], ["Si", 0.6667, 0.3333, 0.3993], ["Si", 0.8333, 0.6667, 0.3993], ["Si", 0.8333, 0.1667, 0.3993], ["C", 0.1667, 0.6667, 0.3848], ["C", 0.3333, 0.0, 0.3848], ["C", 0.1667, 0.1667, 0.3848], ["C", 0.3333, 0.5, 0.3848], ["C", 0.5, 0.8333, 0.3848], ["C", 0.5, 0.3333, 0.3848], ["C", 0.6667, 0.6667, 0.3848], ["C", 0.8333, 0.0, 0.3848], ["C", 0.6667, 0.1667, 0.3848], ["C", 0.8333, 0.5, 0.3848], ["C", 0.0, 0.8333, 0.3848], ["C", 0.0, 0.3333, 0.3848], ["H", 0.1667, 0.6667, 0.3601], ["H", 0.3333, 0.0, 0.3601], ["H", 0.1667, 0.1667, 0.3601], ["H", 0.3333, 0.5, 0.3601], ["H", 0.5, 0.8333, 0.3601], ["H", 0.5, 0.3333, 0.3601], ["H", 0.6667, 0.6667, 0.3601], ["H", 0.8333, 0.0, 0.3601], ["H", 0.6667, 0.1667, 0.3601], ["H", 0.8333, 0.5, 0.3601], ["H", 0.0, 0.8333, 0.3601], ["H", 0.0, 0.3333, 0.3601], ["Si", 0.0006, 0.5038, 0.9991], ["Si", 0.1671, 0.8353, 0.0001], ["Si", 0.0044, 0.0104, 0.9997], ["Si", 0.1712, 0.3428, 0.0027], ["Si", 0.3418, 0.6726, 0.9986], ["Si", 0.3365, 0.1687, 0.0006], ["Si", 0.5012, 0.5012, 0.0008], ["Si", 0.6698, 0.8354, 0.9999], ["Si", 0.5008, 0.0023, 0.9991], ["Si", 0.6683, 0.3372, 0.9988], ["Si", 0.8364, 0.674, 0.9986], ["Si", 0.8356, 0.1733, 0.9984], ["C", 0.1707, 0.6691, 0.0132], ["C", 0.3339, 0.0008, 0.0145], ["C", 0.1702, 0.172, 0.0146], ["C", 0.3393, 0.5073, 0.0153], ["C", 0.5048, 0.8382, 0.0141], ["C", 0.5026, 0.336, 0.0146], ["C", 0.6691, 0.6687, 0.0141], ["C", 0.8353, 0.0051, 0.0134], ["C", 0.6679, 0.1702, 0.0133], ["C", 0.8344, 0.5056, 0.0134], ["C", 0.0018, 0.8397, 0.0136], ["C", 0.9998, 0.3375, 0.0147], ["Si", 0.1676, 0.6668, 0.0574], ["Si", 0.3334, 0.9999, 0.0579], ["Si", 0.167, 0.167, 0.0582], ["Si", 0.3347, 0.5018, 0.0584], ["Si", 0.5008, 0.8342, 0.0577], ["Si", 0.5007, 0.3338, 0.058], ["Si", 0.6672, 0.6668, 0.0579], ["Si", 0.8335, 0.0011, 0.0575], ["Si", 0.6669, 0.1673, 0.0574], ["Si", 0.8332, 0.501, 0.0574], ["Si", 0.0001, 0.8344, 0.0577], ["Si", 0.9992, 0.334, 0.058], ["C", 0.1667, 0.5, 0.0724], ["C", 0.3333, 0.8333, 0.0724], ["C", 0.1667, 1.0, 0.0724], ["C", 0.3333, 0.3333, 0.0724], ["C", 0.5, 0.6667, 0.0724], ["C", 0.5, 0.1667, 0.0724], ["C", 0.6667, 0.5, 0.0724], ["C", 0.8333, 0.8333, 0.0724], ["C", 0.6667, 1.0, 0.0724], ["C", 0.8333, 0.3333, 0.0724], ["C", 0.0, 0.6667, 0.0724], ["C", 0.0, 0.1667, 0.0724], ["Si", 0.1667, 0.5, 0.116], ["Si", 0.3333, 0.8333, 0.116], ["Si", 0.1667, 1.0, 0.116], ["Si", 0.3333, 0.3333, 0.116], ["Si", 0.5, 0.6667, 0.116], ["Si", 0.5, 0.1667, 0.116], ["Si", 0.6667, 0.5, 0.116], ["Si", 0.8333, 0.8333, 0.116], ["Si", 0.6667, 1.0, 0.116], ["Si", 0.8333, 0.3333, 0.116], ["Si", 0.0, 0.6667, 0.116], ["Si", 0.0, 0.1667, 0.116], ["C", 0.1667, 0.6667, 0.1305], ["C", 0.3333, 0.0, 0.1305], ["C", 0.1667, 0.1667, 0.1305], ["C", 0.3333, 0.5, 0.1305], ["C", 0.5, 0.8333, 0.1305], ["C", 0.5, 0.3333, 0.1305], ["C", 0.6667, 0.6667, 0.1305], ["C", 0.8333, 0.0, 0.1305], ["C", 0.6667, 0.1667, 0.1305], ["C", 0.8333, 0.5, 0.1305], ["C", 0.0, 0.8333, 0.1305], ["C", 0.0, 0.3333, 0.1305], ["Si", 0.1667, 0.6667, 0.174], ["Si", 0.3333, 0.0, 0.174], ["Si", 0.1667, 0.1667, 0.174], ["Si", 0.3333, 0.5, 0.174], ["Si", 0.5, 0.8333, 0.174], ["Si", 0.5, 0.3333, 0.174], ["Si", 0.6667, 0.6667, 0.174], ["Si", 0.8333, 0.0, 0.174], ["Si", 0.6667, 0.1667, 0.174], ["Si", 0.8333, 0.5, 0.174], ["Si", 0.0, 0.8333, 0.174], ["Si", 0.0, 0.3333, 0.174], ["C", 1.0, 0.5, 0.1884], ["C", 0.1667, 0.8333, 0.1884], ["C", 0.0, 0.0, 0.1884], ["C", 0.1667, 0.3333, 0.1884], ["C", 0.3333, 0.6667, 0.1884], ["C", 0.3333, 0.1667, 0.1884], ["C", 0.5, 0.5, 0.1884], ["C", 0.6667, 0.8333, 0.1884], ["C", 0.5, 1.0, 0.1884], ["C", 0.6667, 0.3333, 0.1884], ["C", 0.8333, 0.6667, 0.1884], ["C", 0.8333, 0.1667, 0.1884], ["Si", 1.0, 0.5, 0.232], ["Si", 0.1667, 0.8333, 0.232], ["Si", 0.0, 0.0, 0.232], ["Si", 0.1667, 0.3333, 0.232], ["Si", 0.3333, 0.6667, 0.232], ["Si", 0.3333, 0.1667, 0.232], ["Si", 0.5, 0.5, 0.232], ["Si", 0.6667, 0.8333, 0.232], ["Si", 0.5, 1.0, 0.232], ["Si", 0.6667, 0.3333, 0.232], ["Si", 0.8333, 0.6667, 0.232], ["Si", 0.8333, 0.1667, 0.232], ["C", 0.1667, 0.6667, 0.2465], ["C", 0.3333, 0.0, 0.2465], ["C", 0.1667, 0.1667, 0.2465], ["C", 0.3333, 0.5, 0.2465], ["C", 0.5, 0.8333, 0.2465], ["C", 0.5, 0.3333, 0.2465], ["C", 0.6667, 0.6667, 0.2465], ["C", 0.8333, 0.0, 0.2465], ["C", 0.6667, 0.1667, 0.2465], ["C", 0.8333, 0.5, 0.2465], ["C", 0.0, 0.8333, 0.2465], ["C", 0.0, 0.3333, 0.2465], ["H", 0.1667, 0.6667, 0.2712], ["H", 0.3333, 0.0, 0.2712], ["H", 0.1667, 0.1667, 0.2712], ["H", 0.3333, 0.5, 0.2712], ["H", 0.5, 0.8333, 0.2712], ["H", 0.5, 0.3333, 0.2712], ["H", 0.6667, 0.6667, 0.2712], ["H", 0.8333, 0.0, 0.2712], ["H", 0.6667, 0.1667, 0.2712], ["H", 0.8333, 0.5, 0.2712], ["H", 0.0, 0.8333, 0.2712], ["H", 0.0, 0.3333, 0.2712], ["Hf", 0.8321, 0.8631, 0.812], ["O", 0.8397, 0.6557, 0.6684], ["O", 0.8459, 0.4693, 0.9064], ["O", 0.152, 0.8431, 0.6709], ["O", 0.9304, 0.9162, 0.7262], ["Hf", 0.2123, 0.5723, 0.7551], ["O", 0.5561, 0.2134, 0.9093], ["O", 0.1588, 0.8274, 0.962], ["O", 0.0633, 0.3757, 0.7883], ["Hf", 0.4746, 0.7367, 0.7027], ["O", 0.283, 0.278, 0.9125], ["O", 0.9977, 0.8858, 0.8382], ["O", 0.1361, 0.6637, 0.7848], ["O", 0.0002, 0.3204, 0.9071], ["Hf", 0.1716, 0.8666, 0.8064], ["O", 0.5757, 0.5119, 0.9036], ["O", 0.1242, 0.708, 0.8429], ["O", 0.5431, 0.2962, 0.8501], ["O", 0.6719, 0.7214, 0.8451], ["O", 0.3514, 0.5899, 0.9004], ["O", 0.36, 0.5369, 0.7221], ["O", 0.3686, 0.7701, 0.7391], ["O", 0.6904, 0.3483, 0.6689], ["Hf", 0.5396, 0.1831, 0.6985], ["O", 0.2696, 0.0261, 0.8429], ["O", 0.8396, 0.1857, 0.9605], ["O", 0.9421, 0.7625, 0.7883], ["O", 0.0072, 0.5083, 0.6677], ["Hf", 0.676, 0.2793, 0.8168], ["Hf", 0.2618, 0.6674, 0.8723], ["Hf", 0.0648, 0.0768, 0.7565], ["Hf", 0.4727, 0.3216, 0.9319], ["O", 0.486, 0.9934, 0.9615], ["Hf", 0.2233, 0.3554, 0.8184], ["O", 0.8659, 0.3142, 0.8387], ["Hf", 0.6184, 0.5124, 0.858], ["O", 0.4989, 0.4959, 0.9621], ["O", 0.8161, 0.0059, 0.8469], ["Hf", 0.8834, 0.2766, 0.7585], ["O", 0.6953, 0.1513, 0.7813], ["Hf", 0.8508, 0.874, 0.9303], ["O", 0.5098, 0.0196, 0.6703], ["Hf", 0.394, 0.2094, 0.7598], ["O", 0.4362, 0.9046, 0.8916], ["O", 0.9703, 0.9713, 0.6695], ["Hf", 0.5064, 0.67, 0.8115], ["O", 0.3437, 0.6912, 0.6684], ["Hf", 0.3245, 0.9088, 0.9307], ["O", 0.1927, 0.994, 0.7684], ["Hf", 0.4473, 0.0959, 0.8695], ["Hf", 0.0988, 0.2334, 0.9309], ["O", 0.5861, 0.0768, 0.8423], ["O", 0.1159, 0.198, 0.8523], ["O", 0.6658, 0.6575, 0.7867], ["O", 0.9711, 0.0538, 0.9021], ["Hf", 0.5264, 0.9538, 0.7664], ["Hf", 0.3467, 0.3646, 0.6977], ["O", 0.6624, 0.3357, 0.9607], ["Hf", 0.9328, 0.2079, 0.8665], ["O", 0.8537, 0.4314, 0.7836], ["O", 0.4607, 0.0787, 0.7387], ["Hf", 0.9777, 0.6425, 0.9295], ["Hf", 0.7751, 0.2752, 0.9255], ["O", 0.235, 0.2089, 0.7294], ["O", 0.3699, 0.1931, 0.6709], ["O", 0.9857, 0.5074, 0.9617], ["O", 0.574, 0.3428, 0.7843], ["O", 0.3452, 0.1705, 0.9633], ["O", 0.6634, 0.8179, 0.9051], ["O", 0.8371, 0.1569, 0.6691], ["O", 0.7425, 0.1188, 0.8934], ["O", 0.7836, 0.5145, 0.8298], ["O", 0.9468, 0.1639, 0.7321], ["O", 0.1739, 0.7129, 0.91], ["O", 0.1851, 0.3314, 0.6694], ["O", 0.0027, 0.0289, 0.9609], ["O", 0.9624, 0.8078, 0.9048], ["O", 0.9314, 0.0481, 0.7899], ["Hf", 0.1027, 0.0048, 0.8731], ["O", 0.501, 0.5172, 0.6693], ["Hf", 0.8259, 0.0139, 0.6998], ["O", 0.6404, 0.9274, 0.7245], ["O", 0.85, 0.6973, 0.9598], ["Hf", 0.0098, 0.5185, 0.8198], ["O", 0.2667, 0.0178, 0.9023], ["O", 0.5055, 0.336, 0.7219], ["O", 0.1772, 0.3596, 0.9659], ["Hf", 0.6241, 0.9209, 0.8679], ["Hf", 0.7848, 0.5749, 0.7735], ["O", 0.1493, 0.4767, 0.8466], ["O", 0.2483, 0.239, 0.7876], ["O", 0.6625, 0.8352, 0.6709], ["Hf", 0.9809, 0.8079, 0.6954], ["O", 0.62, 0.8675, 0.7937], ["O", 0.6761, 0.8196, 0.9621], ["O", 0.7449, 0.2726, 0.7219], ["O", 0.3307, 0.5432, 0.7878], ["O", 0.022, 0.4626, 0.7311], ["Hf", 0.8687, 0.4618, 0.7006], ["O", 0.43, 0.4701, 0.8364], ["Hf", 0.4991, 0.6496, 0.931], ["O", 0.4399, 0.7591, 0.8452], ["O", 0.3689, 0.6823, 0.9611], ["O", 0.3772, 0.93, 0.7954], ["O", 0.8733, 0.6224, 0.7273]]}, "structure_after_r2scan": {"lattice_angstrom": [[9.228, 5.328, 0.0], [-9.228, 5.328, 0.0], [0.0, 0.0, 43.409]], "sites_fractional": [["Si", 0.0013, 0.4994, 0.6307], ["Si", 0.1645, 0.8325, 0.632], ["Si", 0.9944, 0.9924, 0.6311], ["Si", 0.1655, 0.3289, 0.6321], ["Si", 0.3317, 0.6674, 0.6313], ["Si", 0.3371, 0.1662, 0.6325], ["Si", 0.4967, 0.5018, 0.6336], ["Si", 0.6629, 0.8291, 0.631], ["Si", 0.5002, 0.9998, 0.632], ["Si", 0.6708, 0.334, 0.6319], ["Si", 0.8294, 0.6617, 0.6293], ["Si", 0.8327, 0.1627, 0.6317], ["C", 0.1664, 0.6673, 0.6171], ["C", 0.3328, 0.9986, 0.6177], ["C", 0.1658, 0.1614, 0.6181], ["C", 0.331, 0.4989, 0.6175], ["C", 0.4991, 0.8331, 0.617], ["C", 0.5023, 0.336, 0.6186], ["C", 0.663, 0.6636, 0.6171], ["C", 0.8306, 0.9963, 0.6168], ["C", 0.6672, 0.1662, 0.6173], ["C", 0.8337, 0.4978, 0.6163], ["C", 0.9978, 0.8297, 0.6163], ["C", 0.9997, 0.3307, 0.6176], ["Si", 0.1668, 0.667, 0.5735], ["Si", 0.333, 0.9997, 0.5738], ["Si", 0.1665, 0.1653, 0.574], ["Si", 0.333, 0.4997, 0.5738], ["Si", 0.4999, 0.8336, 0.5735], ["Si", 0.5006, 0.3343, 0.5741], ["Si", 0.6653, 0.6657, 0.5734], ["Si", 0.8326, 0.9992, 0.5733], ["Si", 0.6668, 0.1666, 0.5737], ["Si", 0.8331, 0.4991, 0.5731], ["Si", 0.9999, 0.8329, 0.5731], ["Si", 1.0, 0.3327, 0.5737], ["C", 0.1667, 0.5, 0.5589], ["C", 0.3333, 0.8333, 0.5589], ["C", 0.1667, 1.0, 0.5589], ["C", 0.3333, 0.3333, 0.5589], ["C", 0.5, 0.6667, 0.5589], ["C", 0.5, 0.1667, 0.5589], ["C", 0.6667, 0.5, 0.5589], ["C", 0.8333, 0.8333, 0.5589], ["C", 0.6667, 1.0, 0.5589], ["C", 0.8333, 0.3333, 0.5589], ["C", 0.0, 0.6667, 0.5589], ["C", 0.0, 0.1667, 0.5589], ["Si", 0.1667, 0.5, 0.5153], ["Si", 0.3333, 0.8333, 0.5153], ["Si", 0.1667, 1.0, 0.5153], ["Si", 0.3333, 0.3333, 0.5153], ["Si", 0.5, 0.6667, 0.5153], ["Si", 0.5, 0.1667, 0.5153], ["Si", 0.6667, 0.5, 0.5153], ["Si", 0.8333, 0.8333, 0.5153], ["Si", 0.6667, 1.0, 0.5153], ["Si", 0.8333, 0.3333, 0.5153], ["Si", 0.0, 0.6667, 0.5153], ["Si", 0.0, 0.1667, 0.5153], ["C", 0.1667, 0.6667, 0.5008], ["C", 0.3333, 0.0, 0.5008], ["C", 0.1667, 0.1667, 0.5008], ["C", 0.3333, 0.5, 0.5008], ["C", 0.5, 0.8333, 0.5008], ["C", 0.5, 0.3333, 0.5008], ["C", 0.6667, 0.6667, 0.5008], ["C", 0.8333, 0.0, 0.5008], ["C", 0.6667, 0.1667, 0.5008], ["C", 0.8333, 0.5, 0.5008], ["C", 0.0, 0.8333, 0.5008], ["C", 0.0, 0.3333, 0.5008], ["Si", 0.1667, 0.6667, 0.4573], ["Si", 0.3333, 0.0, 0.4573], ["Si", 0.1667, 0.1667, 0.4573], ["Si", 0.3333, 0.5, 0.4573], ["Si", 0.5, 0.8333, 0.4573], ["Si", 0.5, 0.3333, 0.4573], ["Si", 0.6667, 0.6667, 0.4573], ["Si", 0.8333, 0.0, 0.4573], ["Si", 0.6667, 0.1667, 0.4573], ["Si", 0.8333, 0.5, 0.4573], ["Si", 0.0, 0.8333, 0.4573], ["Si", 0.0, 0.3333, 0.4573], ["C", 1.0, 0.5, 0.4429], ["C", 0.1667, 0.8333, 0.4429], ["C", 0.0, 0.0, 0.4429], ["C", 0.1667, 0.3333, 0.4429], ["C", 0.3333, 0.6667, 0.4429], ["C", 0.3333, 0.1667, 0.4429], ["C", 0.5, 0.5, 0.4429], ["C", 0.6667, 0.8333, 0.4429], ["C", 0.5, 1.0, 0.4429], ["C", 0.6667, 0.3333, 0.4429], ["C", 0.8333, 0.6667, 0.4429], ["C", 0.8333, 0.1667, 0.4429], ["Si", 1.0, 0.5, 0.3993], ["Si", 0.1667, 0.8333, 0.3993], ["Si", 0.0, 0.0, 0.3993], ["Si", 0.1667, 0.3333, 0.3993], ["Si", 0.3333, 0.6667, 0.3993], ["Si", 0.3333, 0.1667, 0.3993], ["Si", 0.5, 0.5, 0.3993], ["Si", 0.6667, 0.8333, 0.3993], ["Si", 0.5, 1.0, 0.3993], ["Si", 0.6667, 0.3333, 0.3993], ["Si", 0.8333, 0.6667, 0.3993], ["Si", 0.8333, 0.1667, 0.3993], ["C", 0.1667, 0.6667, 0.3848], ["C", 0.3333, 0.0, 0.3848], ["C", 0.1667, 0.1667, 0.3848], ["C", 0.3333, 0.5, 0.3848], ["C", 0.5, 0.8333, 0.3848], ["C", 0.5, 0.3333, 0.3848], ["C", 0.6667, 0.6667, 0.3848], ["C", 0.8333, 0.0, 0.3848], ["C", 0.6667, 0.1667, 0.3848], ["C", 0.8333, 0.5, 0.3848], ["C", 0.0, 0.8333, 0.3848], ["C", 0.0, 0.3333, 0.3848], ["H", 0.1667, 0.6667, 0.3601], ["H", 0.3333, 0.0, 0.3601], ["H", 0.1667, 0.1667, 0.3601], ["H", 0.3333, 0.5, 0.3601], ["H", 0.5, 0.8333, 0.3601], ["H", 0.5, 0.3333, 0.3601], ["H", 0.6667, 0.6667, 0.3601], ["H", 0.8333, 0.0, 0.3601], ["H", 0.6667, 0.1667, 0.3601], ["H", 0.8333, 0.5, 0.3601], ["H", 0.0, 0.8333, 0.3601], ["H", 0.0, 0.3333, 0.3601], ["Si", 0.9985, 0.4994, 0.9993], ["Si", 0.165, 0.8317, 0.9997], ["Si", 0.002, 0.0061, 1.0], ["Si", 0.1685, 0.3387, 0.002], ["Si", 0.3399, 0.6709, 0.9982], ["Si", 0.333, 0.1672, 0.0007], ["Si", 0.4996, 0.4978, 0.0008], ["Si", 0.6686, 0.8327, 0.9996], ["Si", 0.4985, 0.9998, 0.9993], ["Si", 0.6662, 0.3336, 0.9992], ["Si", 0.8349, 0.6698, 0.9984], ["Si", 0.832, 0.1684, 0.9992], ["C", 0.1689, 0.6663, 0.0131], ["C", 0.3313, 0.9987, 0.0142], ["C", 0.1672, 0.1691, 0.0149], ["C", 0.337, 0.5045, 0.0146], ["C", 0.5034, 0.8357, 0.0139], ["C", 0.5008, 0.3333, 0.0147], ["C", 0.6675, 0.6658, 0.0139], ["C", 0.8335, 0.0014, 0.0137], ["C", 0.6654, 0.1671, 0.0138], ["C", 0.8329, 0.5024, 0.0135], ["C", 0.0002, 0.8363, 0.0134], ["C", 0.9985, 0.3342, 0.0145], ["Si", 0.1675, 0.6663, 0.0573], ["Si", 0.3328, 0.9995, 0.0578], ["Si", 0.1664, 0.1665, 0.0582], ["Si", 0.3343, 0.5015, 0.0581], ["Si", 0.5007, 0.8337, 0.0576], ["Si", 0.5004, 0.3334, 0.0581], ["Si", 0.667, 0.6662, 0.0577], ["Si", 0.8331, 0.0003, 0.0576], ["Si", 0.6663, 0.1666, 0.0575], ["Si", 0.8329, 0.5005, 0.0574], ["Si", 0.9999, 0.8338, 0.0576], ["Si", 0.9991, 0.3334, 0.0579], ["C", 0.1667, 0.5, 0.0724], ["C", 0.3333, 0.8333, 0.0724], ["C", 0.1667, 1.0, 0.0724], ["C", 0.3333, 0.3333, 0.0724], ["C", 0.5, 0.6667, 0.0724], ["C", 0.5, 0.1667, 0.0724], ["C", 0.6667, 0.5, 0.0724], ["C", 0.8333, 0.8333, 0.0724], ["C", 0.6667, 1.0, 0.0724], ["C", 0.8333, 0.3333, 0.0724], ["C", 0.0, 0.6667, 0.0724], ["C", 0.0, 0.1667, 0.0724], ["Si", 0.1667, 0.5, 0.116], ["Si", 0.3333, 0.8333, 0.116], ["Si", 0.1667, 1.0, 0.116], ["Si", 0.3333, 0.3333, 0.116], ["Si", 0.5, 0.6667, 0.116], ["Si", 0.5, 0.1667, 0.116], ["Si", 0.6667, 0.5, 0.116], ["Si", 0.8333, 0.8333, 0.116], ["Si", 0.6667, 1.0, 0.116], ["Si", 0.8333, 0.3333, 0.116], ["Si", 0.0, 0.6667, 0.116], ["Si", 0.0, 0.1667, 0.116], ["C", 0.1667, 0.6667, 0.1305], ["C", 0.3333, 0.0, 0.1305], ["C", 0.1667, 0.1667, 0.1305], ["C", 0.3333, 0.5, 0.1305], ["C", 0.5, 0.8333, 0.1305], ["C", 0.5, 0.3333, 0.1305], ["C", 0.6667, 0.6667, 0.1305], ["C", 0.8333, 0.0, 0.1305], ["C", 0.6667, 0.1667, 0.1305], ["C", 0.8333, 0.5, 0.1305], ["C", 0.0, 0.8333, 0.1305], ["C", 0.0, 0.3333, 0.1305], ["Si", 0.1667, 0.6667, 0.174], ["Si", 0.3333, 0.0, 0.174], ["Si", 0.1667, 0.1667, 0.174], ["Si", 0.3333, 0.5, 0.174], ["Si", 0.5, 0.8333, 0.174], ["Si", 0.5, 0.3333, 0.174], ["Si", 0.6667, 0.6667, 0.174], ["Si", 0.8333, 0.0, 0.174], ["Si", 0.6667, 0.1667, 0.174], ["Si", 0.8333, 0.5, 0.174], ["Si", 0.0, 0.8333, 0.174], ["Si", 0.0, 0.3333, 0.174], ["C", 1.0, 0.5, 0.1884], ["C", 0.1667, 0.8333, 0.1884], ["C", 0.0, 0.0, 0.1884], ["C", 0.1667, 0.3333, 0.1884], ["C", 0.3333, 0.6667, 0.1884], ["C", 0.3333, 0.1667, 0.1884], ["C", 0.5, 0.5, 0.1884], ["C", 0.6667, 0.8333, 0.1884], ["C", 0.5, 1.0, 0.1884], ["C", 0.6667, 0.3333, 0.1884], ["C", 0.8333, 0.6667, 0.1884], ["C", 0.8333, 0.1667, 0.1884], ["Si", 1.0, 0.5, 0.232], ["Si", 0.1667, 0.8333, 0.232], ["Si", 0.0, 0.0, 0.232], ["Si", 0.1667, 0.3333, 0.232], ["Si", 0.3333, 0.6667, 0.232], ["Si", 0.3333, 0.1667, 0.232], ["Si", 0.5, 0.5, 0.232], ["Si", 0.6667, 0.8333, 0.232], ["Si", 0.5, 1.0, 0.232], ["Si", 0.6667, 0.3333, 0.232], ["Si", 0.8333, 0.6667, 0.232], ["Si", 0.8333, 0.1667, 0.232], ["C", 0.1667, 0.6667, 0.2465], ["C", 0.3333, 0.0, 0.2465], ["C", 0.1667, 0.1667, 0.2465], ["C", 0.3333, 0.5, 0.2465], ["C", 0.5, 0.8333, 0.2465], ["C", 0.5, 0.3333, 0.2465], ["C", 0.6667, 0.6667, 0.2465], ["C", 0.8333, 0.0, 0.2465], ["C", 0.6667, 0.1667, 0.2465], ["C", 0.8333, 0.5, 0.2465], ["C", 0.0, 0.8333, 0.2465], ["C", 0.0, 0.3333, 0.2465], ["H", 0.1667, 0.6667, 0.2712], ["H", 0.3333, 0.0, 0.2712], ["H", 0.1667, 0.1667, 0.2712], ["H", 0.3333, 0.5, 0.2712], ["H", 0.5, 0.8333, 0.2712], ["H", 0.5, 0.3333, 0.2712], ["H", 0.6667, 0.6667, 0.2712], ["H", 0.8333, 0.0, 0.2712], ["H", 0.6667, 0.1667, 0.2712], ["H", 0.8333, 0.5, 0.2712], ["H", 0.0, 0.8333, 0.2712], ["H", 0.0, 0.3333, 0.2712], ["Hf", 0.8377, 0.8816, 0.8139], ["O", 0.8231, 0.6528, 0.6672], ["O", 0.8427, 0.4527, 0.906], ["O", 0.1479, 0.8333, 0.6698], ["O", 0.9064, 0.8808, 0.7236], ["Hf", 0.2057, 0.5441, 0.7556], ["O", 0.5516, 0.1928, 0.9117], ["O", 0.156, 0.817, 0.9615], ["O", 0.0598, 0.366, 0.7906], ["Hf", 0.4669, 0.6897, 0.701], ["O", 0.2883, 0.2576, 0.9097], ["O", 0.0019, 0.8713, 0.8368], ["O", 0.0748, 0.6371, 0.7834], ["O", 0.0044, 0.3015, 0.9092], ["Hf", 0.1788, 0.8434, 0.8077], ["O", 0.5783, 0.498, 0.9029], ["O", 0.1328, 0.683, 0.8422], ["O", 0.5664, 0.2812, 0.8538], ["O", 0.6896, 0.6922, 0.8387], ["O", 0.3463, 0.5642, 0.9024], ["O", 0.3299, 0.4916, 0.7246], ["O", 0.3564, 0.7329, 0.7378], ["O", 0.6876, 0.3355, 0.6706], ["Hf", 0.5368, 0.1647, 0.6999], ["O", 0.2751, 0.0065, 0.8436], ["O", 0.8279, 0.1726, 0.9616], ["O", 0.9163, 0.7968, 0.7812], ["O", 0.0005, 0.5033, 0.6682], ["Hf", 0.665, 0.2399, 0.8155], ["Hf", 0.2648, 0.6376, 0.8712], ["Hf", 0.0375, 0.0263, 0.756], ["Hf", 0.4771, 0.3127, 0.9321], ["O", 0.4809, 0.9893, 0.9618], ["Hf", 0.222, 0.3332, 0.8187], ["O", 0.8579, 0.2857, 0.8393], ["Hf", 0.6256, 0.4912, 0.858], ["O", 0.498, 0.4904, 0.9619], ["O", 0.8136, 0.9927, 0.8489], ["Hf", 0.8801, 0.2326, 0.7628], ["O", 0.6826, 0.1052, 0.7819], ["Hf", 0.8514, 0.8613, 0.9303], ["O", 0.5049, 0.0118, 0.6695], ["Hf", 0.3693, 0.1688, 0.7599], ["O", 0.4382, 0.8826, 0.8923], ["O", 0.9661, 0.9613, 0.669], ["Hf", 0.5241, 0.6287, 0.8063], ["O", 0.339, 0.6799, 0.669], ["Hf", 0.3225, 0.8764, 0.9315], ["O", 0.1885, 0.9686, 0.7708], ["Hf", 0.4489, 0.078, 0.8716], ["Hf", 0.1112, 0.2165, 0.9311], ["O", 0.572, 0.0426, 0.8421], ["O", 0.1115, 0.1729, 0.8512], ["O", 0.6316, 0.5607, 0.7785], ["O", 0.9751, 0.0387, 0.902], ["Hf", 0.5174, 0.9174, 0.7632], ["Hf", 0.3188, 0.3218, 0.6987], ["O", 0.659, 0.3296, 0.9611], ["Hf", 0.9394, 0.1986, 0.8685], ["O", 0.8259, 0.3852, 0.7819], ["O", 0.4498, 0.0429, 0.7387], ["Hf", 0.9765, 0.627, 0.9287], ["Hf", 0.7706, 0.2586, 0.9263], ["O", 0.2005, 0.1502, 0.7264], ["O", 0.3624, 0.1819, 0.6704], ["O", 0.9828, 0.4981, 0.9619], ["O", 0.5102, 0.2419, 0.7923], ["O", 0.335, 0.1741, 0.9634], ["O", 0.6649, 0.7979, 0.904], ["O", 0.8326, 0.1477, 0.6693], ["O", 0.7411, 0.1069, 0.8938], ["O", 0.8002, 0.5064, 0.8268], ["O", 0.9339, 0.1307, 0.7312], ["O", 0.1691, 0.6853, 0.9089], ["O", 0.1741, 0.3173, 0.6693], ["O", 0.0008, 0.0189, 0.9611], ["O", 0.961, 0.792, 0.9039], ["O", 0.9268, 0.0667, 0.7884], ["Hf", 0.1035, 0.9816, 0.8734], ["O", 0.4823, 0.5109, 0.6722], ["Hf", 0.8146, 0.9907, 0.6979], ["O", 0.6245, 0.8838, 0.7237], ["O", 0.8487, 0.6886, 0.9594], ["Hf", 0.9952, 0.4886, 0.8207], ["O", 0.2654, 0.9887, 0.9029], ["O", 0.4817, 0.301, 0.7234], ["O", 0.1759, 0.3496, 0.9651], ["Hf", 0.6152, 0.9007, 0.8681], ["Hf", 0.8222, 0.5824, 0.7741], ["O", 0.1364, 0.441, 0.8494], ["O", 0.2292, 0.2227, 0.784], ["O", 0.6536, 0.8198, 0.6694], ["Hf", 0.9729, 0.7832, 0.694], ["O", 0.6327, 0.8298, 0.7907], ["O", 0.6759, 0.8164, 0.9617], ["O", 0.7337, 0.2346, 0.7228], ["O", 0.3213, 0.5343, 0.7914], ["O", 0.0179, 0.4208, 0.7328], ["Hf", 0.8725, 0.4252, 0.7033], ["O", 0.435, 0.4395, 0.8354], ["Hf", 0.4999, 0.6407, 0.9315], ["O", 0.451, 0.7224, 0.8463], ["O", 0.3666, 0.6857, 0.9601], ["O", 0.3643, 0.868, 0.7944], ["O", 0.8847, 0.5987, 0.7263]]}, "definitions": "The barrier for holes is the channel's valence edge less the insulator's, and that for electrons is the insulator's conduction edge less the channel's. By our own rule, the glass's valence edge passes over one filled level for every 20 anions, which in oxides usually puts it 0.2 to 0.7 eV under the highest, and with nitrogen can put it further. Its conduction edge passes over up to as many empty levels that are spread over fewer than ten atoms.", "notes_on_the_results": {"known_limit": "Against 12 measured cases on GaN and SiC, ten of this method's conduction edges were within about 0.8 eV, as often high as low. MgO's was about 3 eV too low, and that of an oxide of Al and Ti 1.5 eV too high. So a change in the barrier for electrons between insulators was no better than predicting none. "}, "run_times": ["r²SCAN and HSE06 on the channel's crystal (8 atoms): 8 s on 16 vCPUs (Intel Xeon).", "melt, quench and vibrations of the glass with PET-MAD, 6 runs (99 atoms): 858 to 1,550 s each on 4 vCPUs (AMD EPYC, Intel Xeon).", "r²SCAN relaxation of the glass in the DFT code, 6 runs (99 atoms): 121 to 575 s each on 16 vCPUs (AMD EPYC, Intel Xeon).", "levels of the glass in the DFT code, once with HSE06 and twice with dielectric-dependent PBE0, 6 runs (99 atoms): 457 to 883 s each on 16 vCPUs (AMD EPYC, Intel Xeon).", "melt and quench of the insulator on the channel with PET-MAD, 10 runs (273 atoms): 792 to 1,488 s each on 16 vCPUs (AMD EPYC, Intel Xeon).", "r²SCAN relaxation of the stack in the DFT code, 10 runs (369 atoms): 219 to 499 s each on 16 vCPUs (AMD EPYC)."]}